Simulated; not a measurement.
{"formula": "SrSc2S4", "space_group": "Pnma", "property": "Seebeck coefficient against doping and temperature", "of": {"carriers": "holes"}, "method": {"name": "Boltzmann equation at a constant relaxation time, on r²SCAN's bands with spin–orbit coupling", "program": "The DFT code and BoltzTraP2 26.3.1", "known_error": "In our only tests with gaps over 1 eV in r²SCAN, on three oxides and TiCoSb, whose gaps reach 2.2 eV, it fell short of all 14 measured coefficients, typically by a third. Our checks add no k-points between the lines that a note describes, so a value can occasionally be off by several times what they show, above all where many bands cross near an edge, as in a supercell."}, "notes": ["Each mass is that of one parabolic band with as many holes and the same conductivity or Seebeck coefficient.", "The values without an axis are for grains of all orientations side by side.", "While one sign of carrier conducts, the coefficient depends on how the relaxation time changes with energy, and not on its length. The second set of values has scattering in proportion to the density of states, which in doped crystals missed measurements by more, nearly always falling short, and sometimes had the wrong sign.", "Doping only moves the Fermi level in the static crystal's bands, which is crude at 10²¹ per cm³. Phonon drag and polarons are left out, and whether the crystal can be so doped or so heated isn't calculated.", "The remaining notes are on the crystal's structure and ground state.", "The gap in r²SCAN is typically 20 to 30% too narrow, by our tests."], "structure": {"cell": {"a": 11.692, "b": 3.793, "c": 13.707}, "sites": [["Sr", "4c", 0.2392, 0.25, 0.1661], ["Sc", "4c", 0.0598, 0.25, 0.3903], ["Sc", "4c", 0.0811, 0.25, 0.9014], ["S", "4c", 0.0863, 0.25, 0.5747], ["S", "4c", 0.2964, 0.25, 0.8398], ["S", "4c", 0.3777, 0.25, 0.5269], ["S", "4c", 0.4721, 0.25, 0.2844]], "relaxed_in": "r²SCAN", "starting_structure": "a measured one from the Crystallography Open Database"}, "values": {"net_doping_per_cm3": [1e+18, 1e+19, 1e+20, 1e+21], "seebeck_coefficient_microvolt_per_K": {"300 K": [499, 302, 125, 48], "600 K": [600, 403, 216, 91], "900 K": [671, 473, 282, 127]}, "seebeck_coefficient_with_scattering_by_density_of_states_microvolt_per_K": {"300 K": [456, 260, 82, 7], "600 K": [534, 336, 145, 22], "900 K": [589, 391, 198, 49]}, "seebeck_coefficient_by_axis_microvolt_per_K": {"a": {"300 K": [491, 294, 114, 22], "600 K": [573, 375, 184, 47], "900 K": [628, 430, 236, 76]}, "b": {"300 K": [542, 344, 164, 78], "600 K": [669, 472, 283, 133], "900 K": [743, 545, 350, 172]}, "c": {"300 K": [500, 305, 134, 45], "600 K": [618, 421, 237, 94], "900 K": [687, 490, 297, 129]}}, "conductivity_over_relaxation_time_1e18_per_ohm_m_s": {"300 K": [0.035, 0.34, 3.1, 20], "600 K": [0.028, 0.28, 2.6, 19], "900 K": [0.023, 0.23, 2.2, 17]}, "conductivity_over_relaxation_time_by_axis_1e18_per_ohm_m_s": {"a": {"300 K": [0.072, 0.71, 6.2, 23], "600 K": [0.052, 0.51, 4.6, 21], "900 K": [0.036, 0.36, 3.3, 18]}, "b": {"300 K": [0.012, 0.12, 1.4, 20], "600 K": [0.016, 0.16, 1.6, 21], "900 K": [0.018, 0.18, 1.8, 20]}, "c": {"300 K": [0.02, 0.2, 1.8, 17], "600 K": [0.018, 0.18, 1.7, 15], "900 K": [0.016, 0.16, 1.6, 13]}}, "undoped_seebeck_coefficient_microvolt_per_K": {"900 K": -209}, "undoped_seebeck_coefficient_with_scattering_by_density_of_states_microvolt_per_K": {"900 K": -500}, "undoped_seebeck_coefficient_by_axis_microvolt_per_K": {"a": {"900 K": 453}, "b": {"900 K": -627}, "c": {"900 K": -189}}, "undoped_conductivity_over_relaxation_time_1e18_per_ohm_m_s": {"900 K": 0.00014}, "undoped_conductivity_over_relaxation_time_by_axis_1e18_per_ohm_m_s": {"a": {"900 K": 0.00013}, "b": {"900 K": 0.0002}, "c": {"900 K": 9.7e-05}}, "undoped_carriers_of_each_sign_per_cm3": {"900 K": 2400000000000000.0}, "fermi_level_below_the_valence_band_top_eV": {"300 K": [-0.09, -0.03, 0.06, 0.24], "600 K": [-0.24, -0.12, 0.02, 0.22], "900 K": [-0.42, -0.24, -0.05, 0.19]}, "conductivity_mass_in_electron_masses": {"300 K": [0.82, 0.82, 0.9, 1.4], "600 K": [0.99, 1.0, 1.1, 1.5], "900 K": [1.2, 1.2, 1.3, 1.6]}, "seebeck_mass_in_electron_masses": {"300 K": [1.0, 1.0, 1.0, 1.6], "600 K": [1.1, 1.1, 1.2, 1.6], "900 K": [1.3, 1.3, 1.4, 1.6]}, "highest_power_factor_over_relaxation_time_1e10_W_per_m_K2_s": {"300 K": 5.0, "600 K": 16, "900 K": 28}, "doping_at_that_power_factor_per_cm3": {"300 K": 6e+20, "600 K": 7e+20, "900 K": 9e+20}, "seebeck_coefficient_at_that_power_factor_microvolt_per_K": {"300 K": 59, "600 K": 109, "900 K": 136}, "with_a_coefficient_of_at_least_100_microvolt_per_K": {"highest_power_factor_over_relaxation_time_1e10_W_per_m_K2_s": {"300 K": 5.0}, "doping_at_that_power_factor_per_cm3": {"300 K": 7e+19}, "seebeck_coefficient_at_that_power_factor_microvolt_per_K": {"300 K": 153}}, "gap_of_these_bands_eV": 1.71}, "ground_state": {"method": "r²SCAN", "program": "dft", "energy_above_hull_meV_per_atom": 0, "magnetic_order": "none"}, "notes_on_the_results": {"notes": ["The bands have a gap of 1.71 eV, against a gap of 1.72 eV without spin–orbit coupling.", "The sums count the calculated bands' states within 1.2 eV of the band edges, with BoltzTraP2's limit on the Fermi function's argument (fd._FD_XMAX) set to 60. For the second set, our script finds the mean squared velocity at each energy in bins of 0.005 meV, on up to eight randomly shifted k-meshes.", "BoltzTraP2 interpolated the bands from 432 k-points that symmetry leaves distinct, and misses further points near the edges by about 2 meV. The crystal's lattice planes lie up to 13.7 Å apart, so each k-point near a band edge was put on a line of 16 across the zone, at right angles to those planes. As a check, the sums were repeated with lines of half as many, and with a Fourier series that is smoother from one line to the next, each time with other random shifts. That changes the given tables of Seebeck coefficients and conductivities by 2% or less, with a coefficient's size taken as at least 86 μV/K and at most 500.", "The undoped values hang on the gap, and the coefficient above all on the assumption that electrons and holes have the same relaxation time. At 900 K they hold only for a perfect crystal, since a real one's defects can outnumber so few carriers. At 300 and 600 K so few carriers cross the gap that they aren't given.", "The highest power factor is sought among the dopings of 10¹⁷ to 10²¹ per cm³ that give the coefficient the carriers' own sign, and leave the Fermi level within 0.5 eV of the gap. At 300 K its coefficient is under 100 μV/K in size, so the carriers' own conduction of heat would leave a poor thermoelectric."]}, "run_times": {"this_property": ["r²SCAN+SOC single point with band energies, 3 runs (28 atoms, 20 k-points): from 46 s (bands at 24 k-points) to 2.9 min (bands at 81 k-points) on 16 vCPUs (AMD EPYC), summing to 5.8 min.", "r²SCAN+SOC single point with band energies, 2 runs (28 atoms, 20 k-points, bands at 150 k-points): 3.9 min each on 16 vCPUs (Intel Xeon).", "BoltzTraP2, band interpolation and Boltzmann transport, 3 runs (28 atoms, 26 bands): from 35 s (229 irreducible k-points) to 43 s (432 irreducible k-points) on 4 vCPUs (AMD EPYC), summing to 2.0 min.", "Together these used 3.8 vCPU-hours."]}}